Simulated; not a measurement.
{"formula": "MoSe2", "space_group": "P6_3/mmc", "property": "a dopant's or impurity's charge states, levels and formation energy", "of": {"defect": "N on Se's site"}, "series": ["Guests on Se's site in MoSe2 (P6_3/mmc)", "N on Se's site in different crystals"], "results": {"r²SCAN+rVV10": {"method": {"name": "r²SCAN+rVV10 supercell at one k-point, searched from several starting structures in PBEsol, corrected for its size, and set against HSE06's band edges, with the energies of the states that are stable or nearly so from a larger supercell of 114 atoms at four k-points", "program": "VASP 6.6.1 for the supercells and the alignment of the band edges, and our DFT code for the host's permittivities, gap in HSE06 and competing phases, with our own scripts for the search, the relaxations and the size correction", "known_error": "As it's run here, 23 levels of single acceptors were 0.20 eV from measured ones on average, or 48% of their mean depth, and mostly too deep. It gave no value for 1 more, which may be the harder ones. The tests of the method as it's run here weren't blind: the calculation, and our rules for which values count, were refined after results on those cases had been seen, though nothing was fitted to them. With earlier builds and no larger supercell, a blind test missed our pass mark on 15 acceptors, whose depths were 0.20 eV from measured ones on average (75% of the mean depth), and mostly too large. Formation energies were checked only for 8 interstitial 3d metals in Si, and were 0.43 eV (16%) from measured ones on average, and mostly too low.", "formation_energies": "They are VASP's, all raised by 0.14 eV, which is our DFT code's difference from it on single points at a charge of −1, each with its own elements. That is because VASP's PAW files here are lighter."}, "values": {"host_band_gap_in_HSE06_eV": 1.39, "stable_charges": [0, -1], "transition_levels": [{"charges": "0/-1", "above_valence_band_eV": 0.24, "below_conduction_band_eV": 1.15}], "formation_energy_with_fermi_level_at_valence_band_top_eV": {"0": 1.75, "-1": 1.99}, "formation_energy_with_fermi_level_in_mid_gap_eV": 1.29, "growth_for_these_energies": {"favours_the_defect": "most", "chemical_potentials_from_elements_at_0_K_eV": {"N": -1.03, "Se": -1.02}, "in_equilibrium_with": ["N₂ gas at 1000 K and 1 bar", "solid Mo₅N₆ (structure by analogy)"]}, "unpaired_electrons": {"0": 1, "-1": 0}}, "bader_charges": {"method": "Bader's partition of r²SCAN+rVV10's density in our DFT code, on VASP's structures and spins, in units of e. They are usually much smaller than formal charges.", "by_the_cell's_charge": {"0": {"guest": -1.17, "atom_that_it_replaces": -0.53, "nearest_neighbours": [{"element": "Mo", "count": 3, "mean_charge": 1.27, "in_the_perfect_crystal": 1.07}]}, "−1": {"guest": -1.2, "atom_that_it_replaces": -0.53, "nearest_neighbours": [{"element": "Mo", "count": 3, "mean_charge": 1.26, "in_the_perfect_crystal": 1.07}]}}}, "second_code": {"method": "Our DFT code repeated the stable states in r²SCAN+rVV10 as single points on VASP's structures and spins, with its own PAW files and its own energies of the elements. It then searched each for a lower electronic state, with the spin free and the atoms held. The structures, the band edges, any change in a larger supercell and any hydrogen-like estimate are taken from the first calculation, so those aren't checked.", "levels_above_valence_band": {"(0/−1)": {"VASP_eV": 0.24, "dft_eV": 0.25, "difference_as_percent_of_the_gap": 0.4}}, "formation_energy_from_the_elements_in_mid_gap": {"VASP_eV": 1.14, "dft_eV": 1.28, "difference_as_percent": 12.3}, "search_by_charge": {"0": "It found no state more than 0.05 eV lower.", "−1": "It found no state more than 0.05 eV lower."}}}, "HSE06": {"method": {"name": "HSE06 supercell at one k-point, with the atoms relaxed from where r²SCAN+rVV10 left them after a search in PBEsol, and corrected for its size, with r²SCAN+rVV10's changes of energy in a larger supercell of 114 atoms at four k-points", "program": "Our DFT code, after the semilocal runs in VASP 6.6.1, with our own scripts for the search, the relaxations and the size correction", "known_error": "As it's run here, 22 levels of single acceptors were 0.12 eV from measured ones on average, or 29% of their mean depth. It gave no value for 2 more, which may be the harder ones. The tests of the method as it's run here weren't blind: the calculation, and our rules for which values count, were refined after results on those cases had been seen, though nothing was fitted to them."}, "values": {"host_band_gap_eV": 1.41, "stable_charges": [0, -1], "transition_levels": [{"charges": "0/-1", "above_valence_band_eV": 0.42, "below_conduction_band_eV": 1.0, "doubt": "Its hole may be widely spread, which in so small a cell makes it too deep"}]}}, "DD-RSH-CAM": {"method": {"name": "DD-RSH-CAM supercell at one k-point, with the atoms relaxed from where r²SCAN+rVV10 left them after a search in PBEsol, and corrected for its size, with r²SCAN+rVV10's changes of energy in a larger supercell of 114 atoms at four k-points", "program": "Our DFT code, after the semilocal runs in VASP 6.6.1, with our own scripts for the search, the relaxations and the size correction", "known_error": "As it's run here, 20 levels of single acceptors were 0.53 eV from measured ones on average, or 122% of their mean depth, and mostly too deep. We count that as a miss. It gave no value for 4 more, which may be the harder ones. The tests of the method as it's run here weren't blind: the calculation, and our rules for which values count, were refined after results on those cases had been seen, though nothing was fitted to them."}, "values": {"host_band_gap_eV": 1.38, "stable_charges": [0, -1], "transition_levels": [{"charges": "0/-1", "above_valence_band_eV": 0.45, "below_conduction_band_eV": 0.93, "doubt": "Its hole may be widely spread, which in so small a cell makes it too deep"}]}}}, "agreement": "The functionals r²SCAN+rVV10, HSE06 and DD-RSH-CAM agree that this defect can turn negative (an acceptor level), and that it is stable at a charge of 0 and −1. A level counts here however deep it is, and needn't dope the crystal. The one level that can be compared is (0/−1): r²SCAN+rVV10, HSE06 and DD-RSH-CAM put it 17%, 30% and 33% of the way up their gaps, and differ by 16% of the gap. These results aren't independent: the hybrids start from r²SCAN+rVV10's structures and spins, or from each other's, and try no other charge, and r²SCAN+rVV10 takes HSE06's band edges.", "formation_energy_from_the_elements_in_mid_gap": {"about": "The guest comes from its element at 0 K, and any atom that it replaces returns to its own, so no compound limits their chemical potentials. The Fermi level is in the middle of HSE06's gap, and each method has its own lowest charge there. The elements have r²SCAN's structures and magnetic orders in each method, but for weak moments and moves worth under 0.05 eV, and any change that r²SCAN found in a larger supercell is added in each. Unless it's noted otherwise, the r²SCAN and rev-vdW-DF2 values are VASP's, shifted by our DFT code's difference from it on single points in r²SCAN. The HSE06 value comes from the same code and supercells as its levels, with no dispersion forces. The rev-vdW-DF2 value comes from single points in VASP on r²SCAN's structures and spins, at each charge within 0.5 eV of the lowest in r²SCAN. HSE06's and rev-vdW-DF2's formation energies haven't been checked against measurements.", "r²SCAN+rVV10": {"program": "VASP, shifted towards our DFT code", "charge": -1, "energy_eV": 1.28}, "HSE06": {"program": "our DFT code", "charge": -1, "energy_eV": 1.56, "by_charge_with_fermi_level_at_valence_band_top_eV": {"0": 1.85, "−1": 2.26}}, "rev-vdW-DF2": {"program": "VASP, shifted towards our DFT code", "charge": -1, "energy_eV": 1.24}, "agreement": {"on_the_sign": "they agree", "spread_eV": 0.32, "spread_as_percent_of_the_mean_size": 24}}, "explaining_quantities": {"about": "These are for the first supercell, and the charges that came out stable, except those whose energy is only an estimate. Each functional relaxes from the last one's structure, and stops once it's predicted to gain under 8 meV more (16 in r²SCAN, after its first step), so distances may be a few hundredths of an Å off its own minimum, or still the last one's. One k-point can split bonds that should be equal, by as much as 6% for a soft centre in a narrow gap, and so a splitting of that size doesn't show a real distortion. A guest's move off its site may be false too. Orbitals are Kohn–Sham ones at the supercell's one k-point, which misses the band edges, and count from that functional's own valence-band top with no correction for the cell's charge, so they aren't transition levels. The nearest atoms needn't all be bonded.", "host_band_edges_on_r²SCAN+rVV10's_structure_with_the_mean_potentials_aligned": {"r²SCAN+rVV10": {"valence_band_top_eV": 0.0, "conduction_band_bottom_eV": 0.98}, "HSE06": {"valence_band_top_eV": -0.24, "conduction_band_bottom_eV": 1.15}}, "host_static_permittivity_in_r²SCAN_principal_values": [6.8, 16.4, 16.4], "r²SCAN+rVV10": {"moments_and_shares": "within VASP's atomic spheres", "nearest_atoms_of_the_replaced_atom_Å": {"Mo": [2.52, 2.53, 2.53]}, "by_charge": {"0": {"no_atom_moved_in_this_functional": true, "nearest_atoms_Å": {"Mo": [2.0, 2.0, 2.0]}, "guest_off_its_site_Å": 0.73, "largest_move_of_a_host_atom_Å": 0.19, "the_cell's_moment_μB": 1, "moment_on_the_guest_μB": 0.15, "highest_filled_orbital": {"eV": -0.02, "percent_on_the_guest": 8}, "lowest_empty_orbital": {"eV": 0.26, "percent_on_the_guest": 11}}, "-1": {"no_atom_moved_in_this_functional": true, "nearest_atoms_Å": {"Mo": [2.0, 2.0, 2.01]}, "guest_off_its_site_Å": 0.69, "largest_move_of_a_host_atom_Å": 0.19, "the_cell's_moment_μB": 0, "highest_filled_orbital": {"eV": 0.35, "percent_on_the_guest": 10}, "lowest_empty_orbital": {"eV": 1.3, "percent_on_the_guest": 0}}}}, "HSE06": {"moments_and_shares": "Hirshfeld's and Voronoi's, in our DFT code", "nearest_atoms_of_the_replaced_atom_Å": {"Mo": [2.51, 2.51, 2.52]}, "by_charge": {"0": {"no_atom_moved_in_this_functional": true, "nearest_atoms_Å": {"Mo": [1.99, 1.99, 1.99]}, "guest_off_its_site_Å": 0.73, "largest_move_of_a_host_atom_Å": 0.19, "the_cell's_moment_μB": 1, "moment_on_the_guest_μB": 0.21, "highest_filled_orbital": {"eV": -0.09, "percent_on_the_guest": 7}, "lowest_empty_orbital": {"eV": 0.65, "percent_on_the_guest": 14}}, "-1": {"nearest_atoms_Å": {"Mo": [1.99, 1.99, 2.0]}, "guest_off_its_site_Å": 0.68, "largest_move_of_a_host_atom_Å": 0.19, "the_cell's_moment_μB": 0, "highest_filled_orbital": {"eV": 0.35, "percent_on_the_guest": 11}, "lowest_empty_orbital": {"eV": 1.71, "percent_on_the_guest": 0}}}}, "DD-RSH-CAM": {"moments_and_shares": "Hirshfeld's and Voronoi's, in our DFT code", "nearest_atoms_of_the_replaced_atom_Å": {"Mo": [2.51, 2.52, 2.52]}, "by_charge": {"0": {"no_atom_moved_in_this_functional": true, "nearest_atoms_Å": {"Mo": [1.99, 1.99, 1.99]}, "guest_off_its_site_Å": 0.73, "largest_move_of_a_host_atom_Å": 0.19, "the_cell's_moment_μB": 1, "moment_on_the_guest_μB": 0.24, "highest_filled_orbital": {"eV": -0.09, "percent_on_the_guest": 6}, "lowest_empty_orbital": {"eV": 0.7, "percent_on_the_guest": 14}}, "-1": {"nearest_atoms_Å": {"Mo": [1.99, 1.99, 2.0]}, "guest_off_its_site_Å": 0.69, "largest_move_of_a_host_atom_Å": 0.2, "the_cell's_moment_μB": 0, "highest_filled_orbital": {"eV": 0.35, "percent_on_the_guest": 11}, "lowest_empty_orbital": {"eV": 1.69, "percent_on_the_guest": 0}}}}}, "structure": {"host": {"relaxed_in": "r²SCAN+rVV10", "relaxed_by": "our DFT code", "cell": {"a": 3.305, "c": 13.093}, "sites": [["Mo", "2c", "1/3", "2/3", 0.25], ["Se", "4f", "1/3", "2/3", 0.6234]], "starting_structure": "a calculated one from the Materials Project"}, "defect_in_r²SCAN+rVV10": {"supercell_vectors_Å": [[9.916, 0.0, 0.0], [4.958, 8.588, 0.0], [0.0, 0.0, 13.093]], "the_16_nearest_atoms_from_the_guest_by_charge_Å": {"0": [["Mo", -1.53, -0.88, 0.92], ["Mo", 1.54, -0.88, 0.93], ["Mo", 0.01, 1.77, 0.93], ["Se", 0.0, 0.0, 2.77], ["Se", 1.63, -2.81, -0.75], ["Se", -1.61, 2.82, -0.75], ["Se", -1.62, -2.81, -0.75], ["Se", 1.62, 2.82, -0.75], ["Se", -3.25, 0.0, -0.75], ["Se", 3.25, 0.0, -0.75], ["Mo", 0.01, -3.82, 0.89], ["Mo", -3.3, 1.92, 0.89], ["Mo", 3.32, 1.92, 0.89], ["Se", -1.65, -2.86, 2.53], ["Se", -1.64, 2.86, 2.54], ["Se", 1.66, -2.85, 2.54]], "-1": [["Mo", 0.01, 1.76, 0.96], ["Mo", 1.53, -0.87, 0.96], ["Mo", -1.53, -0.88, 0.97], ["Se", 0.0, 0.0, 2.81], ["Se", -1.6, 2.82, -0.72], ["Se", 1.64, -2.8, -0.71], ["Se", -1.62, -2.81, -0.72], ["Se", -3.24, 0.0, -0.72], ["Se", 1.62, 2.82, -0.72], ["Se", 3.26, -0.01, -0.72], ["Mo", 0.01, -3.81, 0.93], ["Mo", -3.29, 1.92, 0.92], ["Mo", 3.31, 1.92, 0.92], ["Se", -1.62, 2.86, 2.57], ["Se", 1.66, -2.84, 2.57], ["Se", -1.65, -2.85, 2.57]]}}}, "notes": {"on all the methods": ["Charges from +1 to −1 were calculated, in a supercell of 54 atoms whose images lie 9.9 Å apart. There, at one mean-value k-point, away from Γ, VASP relaxed 17 defect structures with PBEsol, and then, with r²SCAN+rVV10, the best at each charge that the defect held. A relaxation stops, often at its first step in the second functional, once it is predicted to gain under 4 meV more in the first or 8 meV in the second (16 after its first step), and that gain is counted. One that runs out of steps may have up to 50 meV left. The size correction (after Kumagai and Oba) uses a static permittivity of 6.8 to 16.4 by axis. That correction takes the crystal as uniform, and served for the search's comparisons of sites, structures and spins in PBEsol and r²SCAN+rVV10, and for relaxation energies. For the formation energies and levels it was then replaced, in each functional and supercell, by a like correction for a Gaussian charge in a stack of dielectric slabs, one for each layer, with 0.6 Å of vacuum between them and the same overall permittivities. That includes a dipole across the nearest gap between layers, whose size was matched to the far atoms' potentials. None of the tests against measurements used the slabs. Of the structures in PBEsol, 8 began from random distortions, at charges of 0 and −1. Where PBEsol left other forms near the best there, the lowest few were relaxed in r²SCAN+rVV10 too. That stage found no clearly lower state that is counted.", "Each layer's mean position in its plane was held, since in a supercell one defect can make whole layers slide, as it couldn't in a large crystal.", "Only the nearest neighbours are listed, so longer bonds may be left out.", "Every value leaves out spin–orbit coupling, which in r²SCAN+rVV10 hardly changes the host's gap.", "The host was relaxed with its symmetry kept. On a coarser k-mesh that both codes took, VASP's gap with the supercell's PAW files differs from our DFT code's in HSE06 by −0.001 eV (−0.1%), and in DD-RSH-CAM by +0.014 eV (+1.0%).", "DD-RSH-CAM's share of exact exchange comes from the electronic permittivity in r²SCAN, and wasn't made self-consistent. Fitted to the screening in the random-phase approximation on r²SCAN's bands, its inverse range is 1.35 Å⁻¹.", "The search can still miss a lower structure. In 91 settled defects of a random sample, twelve further random starting structures at each charge that they held lowered the least energy at some Fermi level by over 0.1 eV in 11, in r²SCAN's first supercell. The median of those falls was 0.4 eV (17% of the gap), and the largest 1.9 eV. Counting unstable charges too, 27 of 424 states fell by over 0.1 eV. This record's values include no such further random structures.", "To scale any error here, 0.1 eV is 7.2% of this crystal's gap in HSE06. The tests and other runs of ours that the methods' notes cite mostly used earlier builds of the programs."], "on r²SCAN+rVV10": ["Aligned by the mean electrostatic potential, HSE06's valence-band top lies 0.24 eV below r²SCAN+rVV10's, and its conduction-band bottom 0.18 eV above r²SCAN+rVV10's, whose gap is 0.98 eV with the supercell's settings. Unless it is said below, a deep level stays put while those edges move, so its depth changes by that edge's shift.", "With r²SCAN+rVV10, VASP also relaxed the states that are stable or nearly so in a larger supercell, of 114 atoms whose images lie 14.4 Å apart, and corrected them likewise. That changed their energies by +0.02 eV at 0 and −0.04 eV at −1. In that cell they and the perfect crystal were last relaxed with four k-points in place of one, which by itself changed their energies by up to 0.01 eV, except that a state with a trapped or a widely spread carrier kept one, and takes that change from a state without it. The results include those changes, while the structures and the relaxation that follows a capture are the first cell's. Any other charge takes the change of the nearest one that was repeated. Counting from the valence-band top, the first cell alone gave (0/−1) at 0.30 eV.", "At a charge of 0 the hole has a wide orbital made of the band's own states, so that hole's energy is counted from the valence-band top, and moves with it from r²SCAN to HSE06.", "At a charge of −1, it has 3 Mo at 2.01 Å, where Se had 3 Mo at 2.53 Å, and lies 0.7 Å off the site. At a charge of 0, with one unpaired electron and 60% of the atoms' spin on two Mo and one N, it has 3 Mo at 2.00 Å, where Se had 3 Mo at 2.53 Å, and lies 0.7 Å off the site.", "The following capture's numbers are only for information, and aren't settled, since a carrier has a wide orbital, which so small a cell confines. At a charge of 0 the defect can capture an electron from the conduction-band bottom, which frees 1.15 eV. The atoms then move, by 0.5 amu^½ Å in mass-weighted distance, and give 0.03 eV to phonons, so the emission peaks at 1.12 eV. They relax too little within the cell for the phonons' energy to be told from noise, but by a classical estimate the band is 0.10 eV wide at half its height at 300 K. As it came, that energy is 47 meV, for a Huang–Rhys factor of 0.7, which is only for information. The two states' parabolas cross 9.5 eV up, which is the classical barrier to capture without light. Any error in HSE06's gap passes into these energies.", "These further numbers aren't settled. At a charge of 0 the search for a trapped hole found one that is bound by 0.38 eV, but only 16% of it lies on its leading atom. The distortion that traps the hole costs 0.07 eV, so that its light would peak at 0.94 eV.", "N₂ is taken as no richer than at 1000 K and 1 bar, and all else is at 0 K.", "The chemical potentials rest on energies at 0 K in r²SCAN+rVV10, by our DFT code, of the elements, the host and any competing phases, each relaxed within its symmetry and searched for lower magnetic states in small cells. Those phases were picked from lists of known and predicted crystals by earlier calculations and learned potentials' estimates, so one may have been missed. Unmeasured cells that seem to be only the host with a little of the guest weren't counted.", "The potentials depend on a compound of which our lists have no measured structure. If it isn't really so stable, the defect would usually cost less."], "on HSE06": ["Our DFT code then relaxed the perfect cell and two of the defect's structures in HSE06, on the same lattice but without dispersion forces. The perfect cell's atoms moved by up to 0.02 Å, which gained 0.16 eV, and the defect's structures were given the same moves beforehand. The valence-band top and the gap of 1.41 eV are HSE06's by our DFT code for the crystal's own cell, whose atoms were relaxed likewise, but on a k-mesh and with its symmetry kept. That widened the gap by 0.02 eV.", "A carrier that is widely spread in r²SCAN isn't shown to be localised in the hybrid. In so small a cell such a hole's exchange with itself and the size correction tend to make its level too deep, and it may really be shallow.", "At each structure's end our DFT code searched for a lower electronic state, with the net spin free. The atoms were held in that search, so it can miss a state that is lower only once they have moved. For the states that count it found none more than 0.03 eV lower.", "With r²SCAN+rVV10, VASP also relaxed the states that are stable or nearly so in a larger supercell, of 114 atoms whose images lie 14.4 Å apart, and corrected them likewise. That changed their energies by +0.02 eV at 0 and −0.04 eV at −1. In that cell they and the perfect crystal were last relaxed with four k-points in place of one, which by itself changed their energies by up to 0.01 eV, except that a state with a trapped or a widely spread carrier kept one, and takes that change from a state without it. HSE06 wasn't run in that cell, and its energies at those charges are given the same changes. Any other charge takes the change of the nearest one that was repeated.", "As the Fermi level rises through the gap, the defect's charge goes from 0 to −1. (0/−1) lies 0.42 eV above the valence-band top and 1.00 eV below the conduction-band bottom. No positive state was found to be stable in the gap.", "Counting from the valence-band top, the study from r²SCAN+rVV10's energies, in HSE06's gap of 1.39 eV on r²SCAN's structure, has (0/−1) at 0.24 eV.", "At a charge of −1, it has 3 Mo at 2.00 Å, where Se had 3 Mo at 2.51 Å, and lies 0.7 Å off the site. At a charge of 0, with one unpaired electron and 62% of the atoms' spin on two Mo and one N, it has 3 Mo at 1.99 Å, where Se had 3 Mo at 2.51 Å, and lies 0.7 Å off the site.", "The defect's own relaxation in HSE06 gained 0.00 eV at 0 and 0.01 eV at −1.", "The following capture's numbers are only for information, and aren't settled, since a carrier has a wide orbital, which so small a cell confines. At a charge of 0 the defect can capture an electron from the conduction-band bottom, which frees 1.00 eV. The atoms then move, by 0.7 amu^½ Å in mass-weighted distance, and give 0.04 eV to phonons, so the emission peaks at 0.95 eV. They relax too little within the cell for the phonons' energy to be told from noise, but by a classical estimate the band is 0.11 eV wide at half its height at 300 K. As it came, that energy is 45 meV, for a Huang–Rhys factor of 1.0, which is only for information. The two states' parabolas cross 5.3 eV up, which is the classical barrier to capture without light. Any error in HSE06's gap passes into these energies."], "on DD-RSH-CAM": ["Our DFT code then relaxed the perfect cell and two of the defect's structures in DD-RSH-CAM, on the same lattice but without dispersion forces. The perfect cell's atoms moved by up to 0.02 Å, which gained 0.14 eV, and the defect's structures were given the same moves beforehand. The valence-band top and the gap of 1.38 eV are DD-RSH-CAM's by our DFT code for the crystal's own cell, whose atoms were relaxed likewise, but on a k-mesh and with its symmetry kept. That widened the gap by 0.02 eV. DD-RSH-CAM's share of exact exchange falls from 100% at short range to 8% at long range, which is the inverse of the crystal's electronic permittivity, and is half way between at 0.4 Å. Where a band edge is made of d levels whose shell isn't full, DD-RSH-CAM's gap can be far too wide: by 1 to 3 eV in the monoxides from MnO to NiO (Liu et al., 2020, J. Phys.: Condens. Matter 32, 015502). In our tests it is 0.7 eV too wide in TiO₂, whose shell is empty, and in LiCoO₂, whose cobalt has no moment, it is 6.5 eV where HSE06 gives 4.2.", "A carrier that is widely spread in r²SCAN isn't shown to be localised in the hybrid. In so small a cell such a hole's exchange with itself and the size correction tend to make its level too deep, and it may really be shallow.", "At each structure's end our DFT code searched for a lower electronic state, with the net spin free. The atoms were held in that search, so it can miss a state that is lower only once they have moved. For the states that count it found none more than 0.03 eV lower.", "With r²SCAN+rVV10, VASP also relaxed the states that are stable or nearly so in a larger supercell, of 114 atoms whose images lie 14.4 Å apart, and corrected them likewise. That changed their energies by +0.02 eV at 0 and −0.04 eV at −1. In that cell they and the perfect crystal were last relaxed with four k-points in place of one, which by itself changed their energies by up to 0.01 eV, except that a state with a trapped or a widely spread carrier kept one, and takes that change from a state without it. DD-RSH-CAM wasn't run in that cell, and its energies at those charges are given the same changes. Any other charge takes the change of the nearest one that was repeated.", "As the Fermi level rises through the gap, the defect's charge goes from 0 to −1. (0/−1) lies 0.45 eV above the valence-band top and 0.93 eV below the conduction-band bottom. No positive state was found to be stable in the gap.", "Counting from the valence-band top, the study from r²SCAN+rVV10's energies, in HSE06's gap of 1.4 eV, has (0/−1) at 0.24 eV. That puts (0/−1) 1.15 eV below HSE06's conduction-band bottom.", "At a charge of −1, it has 3 Mo at 1.99 Å, where Se had 3 Mo at 2.51 Å, and lies 0.7 Å off the site. At a charge of 0, with one unpaired electron and 62% of the atoms' spin on two Mo and one N, it has 3 Mo at 1.99 Å, where Se had 3 Mo at 2.51 Å, and lies 0.7 Å off the site.", "The defect's own relaxation in DD-RSH-CAM gained 0.00 eV at 0 and 0.01 eV at −1.", "The following capture's numbers are only for information, and aren't settled, since a carrier has a wide orbital, which so small a cell confines. At a charge of 0 the defect can capture an electron from the conduction-band bottom, which frees 0.93 eV. The atoms then move, by 0.7 amu^½ Å in mass-weighted distance, and give 0.04 eV to phonons, so the emission peaks at 0.89 eV. They relax too little within the cell for the phonons' energy to be told from noise, but by a classical estimate the band is 0.11 eV wide at half its height at 300 K. As it came, that energy is 40 meV, for a Huang–Rhys factor of 1.0, which is only for information. The two states' parabolas cross 5.0 eV up, which is the classical barrier to capture without light. Any error in DD-RSH-CAM's gap passes into these energies."]}, "run_times": ["HSE06 single point, with a search for lower states, in our DFT code, 2 runs (54 atoms): 284 to 1,057 s each on 8 vCPUs (Intel Xeon).", "HSE06 relaxation, with a search for lower states, in our DFT code, 3 runs (54 atoms): 619 to 1,769 s each on 8 vCPUs (AMD EPYC, Intel Xeon).", "HSE06 band edges of the host in our DFT code, 2 runs (6 atoms): 9 to 19 s each on 16 vCPUs (AMD EPYC, Intel Xeon).", "HSE06 relaxation of the host's own cell in our DFT code (6 atoms): 10 s on 8 vCPUs (AMD EPYC).", "DD-RSH-CAM single point, with a search for lower states, in our DFT code, 2 runs (54 atoms): 409 to 1,656 s each on 8 vCPUs (AMD EPYC, Intel Xeon).", "DD-RSH-CAM relaxation, with a search for lower states, in our DFT code, 3 runs (54 atoms): 757 to 2,267 s each on 8 vCPUs (Intel Xeon).", "DD-RSH-CAM band edges of the host in our DFT code, 2 runs (6 atoms): 12 to 29 s each on 16 vCPUs (Intel Xeon).", "DD-RSH-CAM relaxation of the host's own cell in our DFT code (6 atoms): 13 s on 8 vCPUs (AMD EPYC).", "HSE06 single point of a reference in our DFT code, 2 runs (2 to 3 atoms): 8 to 26 s each on 8 vCPUs (AMD EPYC).", "r²SCAN+rVV10 single point, with a search for lower states, in our DFT code, 3 runs (54 atoms): 212 to 414 s each on 8 vCPUs (AMD EPYC, Intel Xeon).", "r²SCAN+rVV10 single point of a reference in our DFT code, 2 runs (2 to 3 atoms): 3 to 6 s each on 8 vCPUs (AMD EPYC, Intel Xeon)."]}